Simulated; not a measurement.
{"formula": "Hf2PdSi2", "space_group": "Immm", "property": "relaxed structure and formation energy", "method": {"name": "r²SCAN", "program": "dft", "known_error": "On alloys and other crystals with few anions or none in our tests, it missed measured formation enthalpies by 0.05 eV per atom and volumes by 1.5% on average. Its competing phases and elements may have used any of our builds. Put on one zero, their energies agreed within 0.13 meV per atom in nine of ten, but about one magnetic run in fifty ended in another state."}, "notes": ["A learned potential took the relaxation's first steps, and DFT finished it. No distortion of lower symmetry was looked for, except any that an order of spins or orbitals brings, so the crystal may be unstable against one.", "The values with spin–orbit coupling rest on a further run, with no atom moved. All the others leave it out.", "The hull is built from a list of measured and predicted phases of these elements, in the same method. Most of those were relaxed by a learned potential and then loosely by DFT, which in a few left the potential's cell as it was.", "In our tests the cohesive energies of 22 transition metals missed by 0.4 eV per atom on average, and a compound carries its elements' errors in proportion.", "The states at the Fermi level are averaged over about 0.1 eV.", "The formation energy is relative to hcp Hf, fcc Pd (ferromagnetic in r²SCAN, unlike the real metal; the moments lower that metal by about 10 meV per Pd atom) and diamond Si.", "Our list of phases has no other structure of this formula, so none was compared."], "values": {"formation_energy_eV_per_atom": -0.883, "energy_above_hull_meV_per_atom": 47, "cohesive_energy_eV_per_atom": 6.12, "band_gap_eV": 0.0, "states_at_fermi_level_per_eV_per_atom": 0.47, "unenhanced_sommerfeld_coefficient_mJ_per_K2_per_mol_of_atoms": 1.11, "density_g_per_cm3": 10.47, "volume_Å3_per_atom": 16.48, "magnetic_order": "none", "formation_energy_with_spin_orbit_eV_per_atom": -0.882, "band_gap_with_spin_orbit_eV": 0.0, "states_at_fermi_level_with_spin_orbit_per_eV_per_atom": 0.47, "dimensions_of_bonding": 3, "is_polar": false, "nearest_neighbours_Å": {"Si–Si": 2.35, "Pd–Si": 2.42, "Hf–Si": 2.77}, "neighbours": {"Hf": "6 Si (4 at 2.77 and 2 at 2.83 Å), 4 Pd (2 at 3.06 and 2 at 3.15 Å) and 7 Hf (1 at 3.30, 4 at 3.37 and 2 at 3.79 Å)", "Pd": "4 Si at 2.42 Å and 8 Hf (4 at 3.06 and 4 at 3.15 Å) [icosahedron]", "Si": "1 Si at 2.35 Å, 2 Pd at 2.42 Å and 6 Hf (4 at 2.77 and 2 at 2.83 Å)"}, "shortest_distances_of_other_pairs_Å": {"Pd–Pd": 3.79}, "lowest_mixture_of_other_formulas": [{"formula": "HfPdSi", "space_group": "Pnma", "share_of_atoms": 0.6, "formation_energy_eV_per_atom": -0.979, "structure_is_from": "the Materials Project"}, {"formula": "HfSi", "space_group": "Pnma", "share_of_atoms": 0.4, "formation_energy_eV_per_atom": -0.857, "structure_is_from": "the Materials Project"}], "energy_above_that_mixture_meV_per_atom": 47}, "structure": {"cell": {"a": 3.793, "b": 5.371, "c": 8.087}, "sites": [["Hf", "4i", 0, 0, 0.2962], ["Pd", "2b", 0, 0.5, 0.5], ["Si", "4g", 0, 0.2812, 0]], "relaxed_in": "r²SCAN", "before_relaxation": {"source": "a calculated one from the Alexandria database", "space_group": "Immm", "cell": {"a": 3.821, "b": 5.4, "c": 8.103}, "sites": [["Hf", "4i", 0, 0, 0.296], ["Pd", "2b", 0, 0.5, 0.5], ["Si", "4g", 0, 0.282, 0]]}}, "notes_on_the_results": {"notes": ["No lower state came from starting with parallel or opposed spins."]}, "run_times": {"relaxation_and_ground_state": ["The learned potential PET-MAD, first guess at the structure, which DFT may not use (5 atoms): 9 s on 4 vCPUs (AMD EPYC).", "r²SCAN single point, 10 runs: from 7 s (5 atoms, 540 k-points, light settings) to 36 s (10 atoms, 270 k-points, spin-polarised, light settings) on 4 vCPUs (Intel Xeon), summing to 2.7 min.", "r²SCAN single point, 2 runs (10 atoms, 288 k-points, spin-polarised, light settings): 8 to 15 s each on 16 vCPUs.", "r²SCAN relaxation (5 atoms, 576 k-points, 6 steps): 22 s on 4 vCPUs (Intel Xeon).", "r²SCAN relaxation (5 atoms, 1,080 k-points, 4 steps): 7 s on 16 vCPUs (AMD EPYC).", "r²SCAN single point with band energies (5 atoms, 576 k-points, bands at 372 k-points): 23 s on 4 vCPUs (Intel Xeon).", "r²SCAN single point with density of states (5 atoms, 324 k-points, 2,592-point k-mesh for the density of states): 35 s on 4 vCPUs (Intel Xeon).", "r²SCAN+SOC single point with density of states (5 atoms, 324 k-points, 2,592-point k-mesh for the density of states): 24 s on 16 vCPUs (Intel Xeon).", "Together these used 31 vCPU-minutes."]}}